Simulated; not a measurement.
{"formula": "SrPdSi3", "space_group": "I4mm", "property": "Bader charges", "method": {"name": "r²SCAN, with Bader's analysis of the density", "program": "our DFT code", "known_error": "In our tests on over 100 crystals, our DFT code's and VASP's mean charges of an element differed by 0.01 e in the median, and by about 0.3 e at most, in perchlorates, where our DFT code's match a calculation with all the electrons."}, "notes": ["Sites are numbered by element in the order of the structure's list, and are given only where an element's atoms differ by 0.05 e or more.", "A Bader charge is not an oxidation state: in a salt it's usually smaller, and in an alloy it also counts how the atoms share the space.", "Our own script averages the atoms' charges, and gives any maximum of the density on a bond between two like atoms of a non-metal or metalloid to those atoms.", "Electrons between the atoms, as in an electride, count as an atom's unless the density has a maximum there."], "structure": {"cell": {"a": 4.309, "c": 10.02}, "sites": [["Sr", "2a", 0, 0, 0], ["Pd", "2a", 0, 0, 0.3585], ["Si", "2a", 0, 0, 0.6075], ["Si", "4b", 0, 0.5, 0.2437]], "relaxed_in": "r²SCAN", "starting_structure": "a calculated one from the Materials Cloud three-dimensional crystals database, as copied in the data set Massive Atomic Diversity"}, "values": {"mean_charges_e": {"Sr": 1.38, "Pd": -1.11, "Si": -0.09}, "charges_of_unlike_sites_e": {"Si1": -0.35, "Si2": 0.04}, "mean_basin_volumes_Å3": {"Sr": 17.3, "Pd": 21.8, "Si": 18.0}}, "ground_state": {"method": "r²SCAN", "program": "our DFT code", "energy_above_hull_meV_per_atom": 8, "magnetic_order": "none"}, "run_times": {"this_property": ["Our DFT code, r²SCAN single point with Bader charges (5 atoms, 972 k-points): 7 s on 4 vCPUs (AMD EPYC)."]}}